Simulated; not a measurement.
{"material": "an amorphous solid of 12.2% Y₂O₃, 22.0% Al₂O₃, 65.8% SiO₂ by moles", "nominal_atomic_percent": {"Al": 11.94, "O": 63.57, "Si": 17.87, "Y": 6.61}, "how_its_cells_were_made": "The learned potential PET-MAD-S 1.6 cooled 6 melts of about 99 atoms (starting temperature 3600 to 4300 K) at 79 to 94 K/ps, with its pressure corrected to DFT's, to 45% of their starting temperature, and then to 300 K in a few ps. VASP, in r²SCAN+rVV10 without spin, then relaxed each glass's atoms and volume at 0 K. Springs kept the hot anions from pairing. So fast a quench leaves more disorder than a real glass has, and the composition may really crystallise or unmix.", "cell": "Number 3 of 6. One cell's values scatter about the glass's.", "atoms_in_the_cell": {"Al": 12, "O": 63, "Si": 18, "Y": 6}, "structure": {"method": "A learned potential's quench, last relaxed in r²SCAN+rVV10 by our DFT code.", "cubic_cell_side_angstrom": 11.154, "positions_angstrom": {"Al": [[1.66, 7.26, 0.6], [5.08, 6.79, 2.9], [0.6, 4.75, 7.04], [1.13, 4.61, 9.97], [10.02, 0.52, 8.82], [8.88, 9.71, 2.91], [5.72, 3.17, 6.68], [3.9, 0.76, 9.76], [8.37, 7.07, 9.5], [8.55, 10.78, 6.25], [7.35, 4.05, 9.3], [9.98, 3.89, 4.31]], "O": [[10.63, 2.23, 8.53], [6.73, 1.36, 0.69], [4.96, 1.88, 2.66], [5.9, 4.02, 3.62], [8.19, 9.08, 6.38], [1.84, 5.56, 0.08], [1.74, 0.16, 5.71], [2.0, 8.73, 8.79], [7.62, 4.97, 1.81], [9.77, 8.0, 9.91], [5.86, 7.19, 6.82], [8.8, 3.57, 10.06], [10.55, 7.77, 6.2], [9.98, 1.23, 10.68], [9.16, 8.34, 3.99], [9.98, 2.05, 4.41], [6.71, 2.63, 8.19], [10.75, 4.0, 5.86], [4.23, 1.78, 11.14], [3.18, 7.56, 10.77], [7.23, 8.36, 9.01], [8.11, 6.24, 11.04], [1.1, 7.39, 4.2], [4.72, 8.81, 9.13], [6.19, 4.44, 10.55], [3.34, 1.6, 8.34], [8.35, 6.57, 6.01], [2.49, 7.55, 2.06], [9.4, 0.33, 2.34], [0.21, 5.18, 8.65], [7.49, 1.9, 3.48], [1.59, 6.1, 6.39], [5.16, 8.35, 2.24], [3.77, 6.88, 4.18], [9.48, 9.22, 1.17], [6.55, 6.45, 3.76], [5.52, 0.26, 9.03], [0.82, 8.93, 11.1], [5.6, 2.12, 5.34], [1.7, 3.3, 7.08], [8.66, 10.92, 4.54], [10.64, 4.35, 2.81], [6.42, 9.41, 0.08], [8.19, 0.46, 9.2], [2.63, 10.79, 10.2], [4.81, 10.82, 1.45], [4.13, 9.97, 6.22], [2.7, 3.93, 9.43], [1.93, 8.67, 6.28], [10.97, 6.98, 0.93], [9.9, 0.31, 7.04], [4.19, 3.87, 7.25], [5.78, 6.88, 10.61], [2.78, 9.43, 4.01], [0.03, 3.61, 10.9], [7.03, 0.26, 6.94], [6.33, 4.77, 6.37], [0.09, 10.52, 9.19], [8.38, 4.51, 4.31], [3.61, 6.53, 8.46], [7.23, 10.03, 2.35], [5.23, 5.7, 1.45], [7.68, 5.69, 8.39]], "Si": [[5.97, 2.41, 3.79], [9.06, 7.95, 5.54], [2.65, 9.99, 5.56], [6.01, 8.37, 10.08], [5.19, 1.24, 1.17], [5.84, 9.62, 1.65], [3.3, 7.92, 9.22], [10.17, 2.69, 10.03], [10.41, 8.33, 0.2], [1.39, 9.88, 9.8], [0.94, 7.5, 5.81], [2.53, 7.88, 3.59], [7.08, 6.1, 6.85], [7.17, 5.01, 3.43], [6.66, 5.63, 0.51], [8.89, 1.13, 3.65], [2.97, 3.1, 8.05], [6.85, 0.93, 8.43]], "Y": [[3.97, 5.4, 10.68], [9.9, 5.03, 1.09], [3.99, 6.02, 6.36], [0.29, 1.68, 6.23], [8.3, 0.05, 0.39], [5.87, 9.42, 7.17]]}}, "density": {"method": "The volume that VASP's r²SCAN+rVV10 gave after the learned potential's quench.", "known_error": "It was 4% from the measured density (root mean square) in 45 oxide glasses and dense films.", "g_per_cm3": 2.84}, "thermal_conductivity": {"method": "Calculated by the harmonic theory of Allen and Feldman, in r²SCAN+rVV10 without spin, by our plane-wave PAW DFT code. That relaxed the cell's atoms again at its volume, to 0.003 eV/Å, and found its force constants by perturbation theory, at 500 eV and Γ. They were interpolated to 4×4×4 wavevectors, with the long-ranged forces of the Born charges. A mode's diffusivity sums its couplings to the others by the heat flux, and we gave that sum's delta function a Gaussian's standard deviation of 1.5 meV, which is four spacings of the lower half of the modes. The modes have Bose–Einstein statistics, and the structure is frozen at every temperature. Anharmonicity, the long free paths of sound waves, any electrons' heat and a film's interfaces are left out.", "known_error": "It usually reads low, and it failed its check on films. For about 55 bulk oxide glasses at room temperature, it gave a median 0.8 of the measured value, and 0.65 to 1.1 for eight in ten. About a quarter of those were measured as diffusivities, which we multiplied by our own heat capacities. For 19 oxide and nitride films the median was 0.8 too, but that range was 0.5 to 1.6, and it predicted the changes between one laboratory's films no better than assuming none. In–Zn and In–Ga–Zn oxides read 0.45 to 0.75, and no oxide of Hf or Zr could be checked. Other temperatures are nearly unchecked, and the cold values can be much lower still, as Si₃N₄'s was at 100 K.", "at_300_k_w_per_m_k": 0.783, "along_x_y_and_z_at_300_k_w_per_m_k": [0.787, 0.784, 0.779], "by_temperature_w_per_m_k": {"100 K": 0.392, "150 K": 0.543, "200 K": 0.649, "250 K": 0.726, "300 K": 0.783, "400 K": 0.86, "500 K": 0.908, "600 K": 0.938}}, "dielectric_response": {"method": "Perturbation theory in r²SCAN+rVV10 by our DFT code, on a shifted 2×2×2 mesh, with the ions' part from the harmonic modes at Γ. One soft mode can dominate that part in a cell.", "known_error": "These weren't themselves checked against measurements. In 356 oxide cells both constants were a median 2% above those of a method in VASP, whose static constant erred by about 25% against measured oxides. That one was 1.6 to 1.8 times too high for five of nine films with much La or Zr, and only 0.4 to 0.6 of the four highest measured constants, those of Nb₂O₅, SrTa₂O₆, LaLuO₃ and a bismuth borate.", "electronic_dielectric_constant": 2.5, "static_dielectric_constant": 5.99, "mean_born_charges_e": {"Al": 2.69, "O": -1.74, "Si": 3.12, "Y": 3.49}}, "run_times": ["r²SCAN+rVV10 relaxation, perturbation theory with a field and Allen–Feldman sums in our DFT code (99 atoms): 441 s on 16 vCPUs (AMD EPYC)."]}